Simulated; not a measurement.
{"material": "Fm-3m Ir(110) on P4/mmm TiAl(110)", "family": "joints between two conductors", "design": {"substrate": "TiAl", "film": "Ir", "fit": 1}, "method": "One abrupt interface between two stoichiometric slabs in vacuum, at 0 K, with the film strained to the substrate. Indices are on the axes of each space group's standard setting. Each crystal was relaxed beforehand in r²SCAN+rVV10 in VASP. The learned potential PET-MAD ranked its faces and endings, and with D3 chose the arrangement, and but for magnetic metals and some other magnets set the film's thinning and inner displacements and each slab's far face, which DFT holds as they are. r²SCAN+rVV10 in our DFT code (PAW, 480 eV, dipole correction) relaxed up to 6 Å on each side of the interface, and the same atoms of each slab alone, for up to three pairs of endings. The values are those of the pair with the highest work of separation less the cost of its two cuts, which is the potential's less what the bare slabs gain in DFT.", "check_against_measurements": {"summary": "The works were compared with published values for 30 pairs. The 6 pairs of solid elements, whose values rest on estimated surface energies, were 0.27 J/m² off (root mean square), but the 24 of a metal on a carbide, nitride or boride, mostly measured as liquid drops and then raised by 28% (the median by which the solid metals' calculated surface energies exceed their liquids' measured surface tensions), were 1.3 J/m² too high on average, and their differences hardly beat predicting none (1.15 against 1.26 J/m²). The work functions of 41 faces, nearly all of elements, were 0.31 eV off, and 0.11 eV too low on average. Works between other compounds, and the distance, are unchecked. About a fifth of the library was added after this comparison: most of its magnets, ordered alloys and semimetals, every crystal of over 24 atoms, and those with Pr, Nd or a noble gas.", "properties": {"work of separation": {"bar": "missed, with an error in a change of 1.18 J/m², against a bar of 0.45 and 1.44 for predicting no change", "least_change_taken_as_resolved": "1.45 J/m²"}, "contact potential": {"bar": "missed, with an error in a change of 0.41 eV, against a bar of 0.30 and 0.82 for predicting no change", "least_change_taken_as_resolved": "0.45 eV"}}}, "warnings": ["Nothing tests how far the two crystals would react in time, or whether this interface could be grown. Other faces, endings or oxygen contents can give very different values."], "substrate": {"formula": "TiAl", "space_group": "P4/mmm", "lattice_lengths_A": [2.806, 2.806, 4.061], "face": "(110)", "cells_in_the_ending": 1, "outer_planes_before_relaxing": "TiAl, TiAl at 2.0 Å", "on_the_relaxed_bare_face": "each element's outermost atom lies at a depth of 0.0 Å for Al and 0.0 Å for Ti", "bare_work_function_eV": 4.18}, "film": {"formula": "Ir", "space_group": "Fm-3m", "lattice_lengths_A": [3.833, 3.833, 3.833], "face": "(110)", "cells_in_the_ending": 1, "outer_planes_before_relaxing": "Ir, Ir at 1.4 Å, Ir at 2.7 Å", "note": "The lattice lengths are the unstrained crystal's, and the bare levels the strained film's.", "bare_work_function_eV": 5.03}, "fit": "3 cells of Ir(110) on 2 of TiAl(110), with [001] along [1-10], in 32.2 Å² and 51 atoms; the film is strained by +3.5% and −0.1% in the plane and −0.8% along its normal", "values": {"work_of_separation_J_per_m2": 5.74, "shortest_distance_across_A": 2.36, "contact_potential_eV": 0.84}, "standard_errors": {}, "definitions": {"work_of_separation_J_per_m2": "The energy to part the interface into two relaxed slabs, with the film still strained.", "shortest_distance_across_A": "The shortest distance between an atom of the substrate and one of the film.", "contact_potential_eV": "The film's work function less the substrate's, on the bare faces that join."}, "search": ["the learned potential PET-MAD, with D3's dispersion, relaxed 32 placings, and has a work of separation of 5.80 J/m² for this one", "TiAl ends, before relaxing and in one cell of its face, in TiAl, TiAl at 2.0 Å", "TiAl's (110) is (100) on the fcc-like axes that are often used for it"], "other_endings": [], "bonding": "shortest distance across 2.36 Å (Ir–Al, the film's atom first); contacts within 1.17 times their covalent radii and 0.7 Å of both atoms' shortest: Ir–Al 9.3 per nm² at 2.36–2.44 Å, Ir–Ti 31.0 per nm² at 2.64–3.00 Å", "structure": {"cell_A": [[3.969, 0.0, 0.0], [0.0, 8.123, 0.0], [0.0, 0.0, 35.84]], "symbols": "Ti Al Ti Al Ti Al Ti Al Ti Al Ti Al Ti Al Ti Al Ti Al Ti Al Ti Al Ti Al Ir Ir Ir Ir Ir Ir Ir Ir Ir Ir Ir Ir Ir Ir Ir Ir Ir Ir Ir Ir Ir Ir Ir Ir Ir Ir Ir", "substrate_atoms": 24, "positions_from_the_learned_potential_A": [[1.98, 8.12, 6.7], [3.97, 2.03, 6.71], [0.0, 8.12, 8.67], [1.98, 2.03, 8.64], [1.98, 8.12, 10.64], [3.97, 2.03, 10.64], [0.0, 8.12, 12.58], [1.98, 2.03, 12.65], [1.99, 8.04, 14.58], [3.97, 2.03, 14.57], [0.0, 0.36, 17.2], [1.98, 2.03, 16.22], [1.98, 4.06, 6.7], [3.97, 6.09, 6.71], [0.0, 4.06, 8.67], [1.98, 6.09, 8.64], [1.98, 4.06, 10.64], [3.97, 6.09, 10.64], [0.0, 4.07, 12.58], [1.98, 6.09, 12.61], [1.98, 4.14, 14.58], [3.97, 6.09, 14.64], [0.0, 3.7, 17.2], [1.98, 6.09, 16.55], [1.99, 4.74, 29.14], [0.0, 6.09, 27.99], [1.98, 4.73, 26.58], [3.97, 6.09, 25.22], [1.98, 4.73, 23.9], [3.97, 6.09, 22.54], [1.99, 4.73, 21.18], [3.97, 6.09, 19.85], [1.98, 4.7, 18.54], [1.99, 7.45, 29.14], [0.0, 0.67, 27.99], [1.98, 7.44, 26.58], [3.97, 0.67, 25.22], [1.98, 7.44, 23.9], [3.97, 0.67, 22.58], [1.98, 7.44, 21.18], [0.0, 0.67, 19.8], [1.99, 7.48, 18.54], [1.99, 2.03, 29.14], [0.0, 3.38, 27.99], [1.98, 2.03, 26.58], [3.97, 3.38, 25.22], [1.98, 2.03, 23.9], [0.0, 3.38, 22.58], [1.98, 2.03, 21.22], [3.97, 3.38, 19.81], [1.98, 2.03, 18.57]], "relaxed_positions_A": [[1.98, 8.12, 6.7], [3.97, 2.03, 6.71], [0.0, 8.12, 8.67], [1.98, 2.03, 8.64], [1.98, 8.12, 10.64], [3.97, 2.03, 10.64], [-0.0, 8.1, 12.6], [1.98, 2.03, 12.67], [1.98, 8.01, 14.6], [3.97, 2.03, 14.59], [-0.0, 0.32, 17.14], [1.98, 2.03, 16.24], [1.98, 4.06, 6.7], [3.97, 6.09, 6.71], [0.0, 4.06, 8.67], [1.98, 6.09, 8.64], [1.98, 4.06, 10.64], [3.97, 6.09, 10.64], [-0.0, 4.09, 12.6], [1.98, 6.09, 12.62], [1.98, 4.17, 14.6], [3.97, 6.09, 14.69], [-0.0, 3.74, 17.14], [1.98, 6.09, 16.59], [1.99, 4.74, 29.17], [0.0, 6.09, 28.02], [1.99, 4.74, 26.61], [3.97, 6.09, 25.25], [1.98, 4.74, 23.94], [3.97, 6.09, 22.57], [1.98, 4.73, 21.23], [3.97, 6.09, 19.89], [1.98, 4.71, 18.6], [1.99, 7.45, 29.17], [0.0, 0.68, 28.02], [1.99, 7.44, 26.61], [3.97, 0.68, 25.25], [1.98, 7.44, 23.94], [3.97, 0.67, 22.59], [1.98, 7.45, 21.23], [-0.0, 0.68, 19.85], [1.98, 7.47, 18.6], [1.99, 2.03, 29.17], [0.0, 3.38, 28.02], [1.99, 2.03, 26.61], [3.97, 3.38, 25.25], [1.98, 2.03, 23.94], [0.0, 3.38, 22.59], [1.98, 2.03, 21.24], [3.97, 3.38, 19.85], [1.98, 2.03, 18.6]], "largest_force_eV_per_A": 0.023}, "run_times": ["structure search with the learned potential PET-MAD and D3 (51 atoms): 80 s on 16 vCPUs (AMD EPYC).", "r²SCAN+rVV10 relaxation of a slab in our DFT code, 3 runs (24 to 51 atoms): 53 to 95 s each on 16 vCPUs (AMD EPYC).", "r²SCAN+rVV10 single point of a slab in our DFT code, 3 runs (24 to 51 atoms): 19 to 74 s each on 16 vCPUs (AMD EPYC, Intel Xeon)."]}